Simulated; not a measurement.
{"formula": "NaNpO2(CO3)", "space_group": "Pmn2_1", "property": "magnetic ordering temperature, exchange couplings and magnons", "method": {"name": "r²SCAN+U (U = 1 eV on Np) fit to collinear orders' energies, with a classical Monte Carlo", "program": "The DFT code and UppASD 6.0.2", "known_error": "Our tests had too few crystals with such spins to give its error."}, "notes": ["These values belong to the calculated collinear order, which may well not be the real one, and another order would have others.", "The couplings are from the energies of collinear orders, with the relaxed crystal held. 13 runs were made, in cells of up to 32 atoms. The k-meshes have 24 to 48 points.", "The Curie–Weiss temperature is much rougher than an ordering temperature, and can have the wrong sign where couplings compete.", "With the same couplings, quantum spins S would have mean-field and Curie–Weiss temperatures (S + 1)/S times as large as these classical ones.", "With a U the couplings and magnons may still be too strong. Classical spins order too low, which can hide that in the temperature.", "The remaining notes are on the crystal's structure and ground state.", "The ground state's moments on neptunium are the spins alone, without the orbital moments that spin–orbit coupling brings. The real moments on neptunium, and their order, may be quite different, or they may vanish.", "r²SCAN+U can choose the wrong magnetic order, or give one to a crystal that really has none."], "caution": "Some of these results are doubtful; see the notes after them.", "values": {"curie_temperature_K": null}, "structure": {"cell": {"a": 4.893, "b": 4.39, "c": 10.596}, "sites": [["Na", "2a", 0, 0.2779, 0], ["Np", "2a", 0, 0.7655, 0.255], ["C", "2a", 0, 0.8502, 0.7517], ["O", "2a", 0, 0.1386, 0.7799], ["O", "2a", 0, 0.7421, 0.4267], ["O", "2a", 0, 0.7796, 0.0817], ["O", "4b", 0.2321, 0.7233, 0.7381]], "relaxed_in": "r²SCAN+U (U = 1 eV on Np)", "starting_structure": "a calculated one from the Materials Project"}, "ground_state": {"method": "r²SCAN+U", "program": "dft", "energy_above_hull_meV_per_atom": 0, "magnetic_order": "ferromagnetic", "kind_of_order_is_decided_in_this_method": false}, "notes_on_the_results": {"notes": ["Because of the f moments of Np, none of the figures below is given as a value.", "They are fitted to E = −Σ J e·e over pairs of unit vectors, so a positive J favours parallel spins. There are 5 couplings, out to 6.6 Å, which take in those of longer bonds. The fit misses the energies by 0.00 meV per spin, where those energies span 0.20 meV per spin. The spins are Np 2.0 μB, by the orders' net moments. Spin–orbit coupling is left out, and the functional describes the f moments of Np badly, so what follows may be far from the truth. One of the orders lies 0.09 meV per spin below the calculated order.", "The chief couplings in meV, each with the first atom's number of such neighbours: Np–Np +0.03 (2 at 4.39 Å), +0.05 (2 at 4.89 Å), −0.01 (4 at 6.19 Å), −0.01 (4 at 6.28 Å), −0.01 (4 at 6.57 Å).", "All of one atom's couplings add up to: Np +0.04 meV.", "Cooled in UppASD, the model ends in another collinear order, 0.09 meV per spin below this order. That gain is 81.4% of the cooled state's energy. In that state the Np–Np pairs at 6.19 Å that are parallel in this order have a mean cosine of −1.00, and the Np–Np pairs at 6.28 Å that are parallel in this order have a mean cosine of −1.00.", "In a classical Monte Carlo (UppASD) the cooled state orders at 0.62 K, against 0.85 K in mean field. That state isn't the collinear order that was calculated. The Curie–Weiss temperature is +0.16 K.", "The remaining notes are on the crystal's structure and ground state.", "The magnetic order is undecided, since the lowest states are too close to rank with confidence."]}, "run_times": {"this_property": ["r²SCAN+U single point, 7 runs (spin-polarised): from 34 s (16 atoms, 48 k-points) to 1.9 min (32 atoms, 24 k-points) on 4 vCPUs (AMD EPYC), summing to 8.7 min.", "r²SCAN+U single point, 6 runs (32 atoms, spin-polarised): from 25 s (24 k-points) to 48 s (32 k-points) on 16 vCPUs (AMD EPYC), summing to 3.4 min.", "UppASD, classical Heisenberg Monte Carlo temperature scan with the model's ground state (2 spins and 16 couplings per cell, supercells of some thousands of spins): 20 s on 16 vCPUs (Intel Xeon).", "Together these used 94 vCPU-minutes."]}}